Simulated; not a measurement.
{"formula": "MgO", "space_group": "Ibam", "property": "refractive index and optical absorption", "method": {"name": "r²SCAN by independent particles, moved to HSE06's gap, without excitons, local fields, phonons or spin–orbit coupling", "program": "dft", "known_error": "In our tests on 54 crystals with direct gaps over 1.2 eV, it missed the refractive index measured below the gap by 3% on average, while Abbe numbers were about a quarter too high, and absorption near the edge was often only half the measured."}, "notes": ["The onsets rest on HSE06's gap, which is too narrow in such oxides, and leave out excitons, which lower a real edge and so take back some of that error: little of it in MgO, and more than all of it in cubic Li₂O.", "The remaining notes are on the crystal's structure and ground state.", "The gap in r²SCAN is typically 20 to 30% too narrow, by our tests."], "structure": {"cell": {"a": 6.121, "b": 14.406, "c": 4.159}, "sites": [["Mg", "8j", 0.1642, 0.1899, 0], ["Mg", "8j", 0.1662, 0.4293, 0], ["O", "8j", 0.1649, 0.8099, 0], ["O", "8j", 0.1703, 0.5706, 0]], "relaxed_in": "r²SCAN", "starting_structure": "a calculated one from the Alexandria database"}, "values": {"refractive_index_at_long_wavelengths": 1.62, "electronic_permittivity": 2.63, "refractive_index_at_589_nm": 1.64, "refractive_index_at_589_nm_by_polarisation": {"along a": 1.65, "along b": 1.64, "along c": 1.63}, "birefringence_at_long_wavelengths": 0.022, "birefringence_at_589_nm": 0.024, "abbe_number": 46, "onset_of_direct_absorption_at_1_per_μm_eV": 4.82, "onset_above_band_gap_eV": 0.07, "onset_of_direct_absorption_at_10_per_μm_eV": 5.81, "direct_absorption_at_589_nm_per_μm": 0, "efficiency_of_an_ideal_solar_cell_0.5_μm_thick_by_direct_absorption_percent": 0.0}, "measured": ["Measured on MgO (Fm-3m): electronic permittivity 3.01 (single crystal, two-oscillator Lorentz fit, IR reflectance dispersion analysis).", "Measured on MgO (Fm-3m): electronic permittivity 2.95 (table mostly at 300 K).", "Measured on MgO (Fm-3m): refractive index 1.74 (at 589 nm).", "Measured on MgO (Fm-3m): refractive index 1.735 (at 589 nm).", "Measured on MgO (periclase, Fm-3m): refractive index 1.74 (visible light).", "Measured on MgO (Fm-3m): refractive index 1.736 (visible spectrum).", "Measured on MgO (Fm-3m): refractive index 1.73 (at 589 nm).", "Measured on MgO (Fm-3m): refractive index 1.732 (powder, at 589 nm, grain immersion).", "Measured on MgO (Fm-3m): refractive index 1.74 (mean index)."], "ground_state": {"method": "r²SCAN", "program": "dft", "energy_above_hull_meV_per_atom": 105, "magnetic_order": "none"}, "notes_on_the_results": {"notes": ["Every transition is moved up by 1.00 eV, which makes the least direct gap 4.75 eV, as in HSE06. That is also its band gap.", "The transition across r²SCAN's least direct gap, at Γ, is allowed: its Kane energy 2|p|²/m is 1.80 eV, as a mean over polarisations (0.00 along a, 0.00 along b and 5.4 along c).", "Some polarisation reaches 1 per μm at 4.76 eV, and at 5.31 eV all of them do, a spread of 0.55 eV. By axis, it is first reached at 5.31 eV along a, 5.29 eV along b and 4.76 eV along c.", "Up to 12 eV, the mean ε₂, smoothed by 0.1 eV, has peaks of 2.4 at 10.0 eV and 2.7 at 10.9 eV.", "The remaining notes are on the crystal's structure and ground state.", "The crystal lies 105 meV per atom above another structure of this formula, a measured one (COD 9006768) in space group Fm-3m."]}, "run_times": {"this_property": ["HSE06 single point with band energies (16 atoms, 36 k-points, bands at 4 k-points): 16 s on 16 vCPUs (AMD EPYC).", "r²SCAN single point with independent-particle optics (16 atoms, 96 k-points, 48-point k-mesh for the optics, 107 bands, k·p interpolation between the k-points): 78 s on 4 vCPUs (AMD EPYC).", "r²SCAN single point with independent-particle optics (16 atoms, 96 k-points, 1 k-point for the optics, 26 empty bands): 13 s on 4 vCPUs (AMD EPYC).", "Together these used 10 vCPU-minutes."]}}